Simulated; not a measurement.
{"formula": "Mg3P2", "space_group": "Ia-3", "property": "point defect", "of": {"defect": "Sc on Mg's site"}, "method": {"name": "r²SCAN supercell at one k-point, searched from several starting structures in PBEsol, corrected for its size, and set against HSE06's band edges", "program": "VASP 6.6.1, with our DFT code for the band edges and the permittivity, and pydefect 0.10.1 for the correction"}, "notes": ["Aligned by the mean electrostatic potential, HSE06's valence-band top lies 0.31 eV below r²SCAN's, and its conduction-band bottom 0.03 eV below r²SCAN's, whose gap is 1.97 eV with the supercell's settings. Unless it is said below, a deep level stays put while those edges move, so its depth changes by that edge's shift.", "Where Sc has a partly filled d or f shell, its levels are less sure, since r²SCAN misplaces such a shell.", "Only the nearest neighbours are listed, so longer bonds may be left out.", "The remaining notes are on the crystal's structure and ground state.", "The gap in r²SCAN is typically 20 to 30% too narrow, by our tests."], "caution": "Some of these results are doubtful; see the notes after them.", "values": {"host_band_gap_eV": 2.24, "stable_charges": [1, 0], "further_charges_may_be_stable": true, "transition_levels": [{"charges": "+1/0", "above_valence_band_eV": 2.05, "below_conduction_band_eV": 0.19, "kind": "electron localised at the defect"}], "formation_energy_with_fermi_level_at_valence_band_top_eV": {"+1": -0.95, "0": 1.1, "-1": 3.95}, "formation_energy_with_fermi_level_in_mid_gap_eV": 0.17, "growth_for_these_energies": {"favours_the_defect": "most", "chemical_potentials_from_elements_at_0_K_eV": {"Sc": -1.33, "Mg": 0.0}, "in_equilibrium_with": ["elemental Mg", "solid ScP from the Materials Project"]}, "unpaired_electrons": {"+1": 0, "0": 1}, "capture_of_a_carrier": {"charge_before": 0, "captures": "hole", "zero_phonon_line_eV": 2.05, "relaxation_energy_eV": 0.17, "mean_phonon_energy_meV": null, "huang_rhys_factor": null, "classical_barrier_to_nonradiative_capture_eV": null, "emission_peak_if_radiative_eV": 1.89, "emission_width_at_300_K_eV": 0.22}}, "structure": {"cell": {"a": 12.011}, "sites": [["Mg", "48e", 0.1038, 0.1362, 0.6299], ["P", "8a", 0, 0, 0], ["P", "24d", 0.2737, 0, 0.25]], "relaxed_in": "r²SCAN", "starting_structure": "a measured one from the Crystallography Open Database"}, "ground_state": {"method": "r²SCAN", "program": "our DFT code", "energy_above_hull_meV_per_atom": 0, "magnetic_order": "none"}, "notes_on_the_results": {"notes": ["Charges from +1 to −3 were calculated, in a supercell of 80 atoms whose images lie 12.0 Å apart. There, at one mean-value k-point, away from Γ, VASP relaxed 20 defect structures with PBEsol, and then, with r²SCAN, the best at each charge that the defect held. A relaxation stops, often at its first step in the second functional, once it is predicted to gain under 4 meV more in the first or 8 meV in the second, and that gain is counted. One that runs out of steps may have up to 50 meV left. The size correction (after Kumagai and Oba) uses a static permittivity of 11.0.", "At the level (+1/0) the electron is localised on a single Sc (one with 4 P neighbours). Its energy is taken from the orbital that it fills, in the distorted cell with that orbital empty, since r²SCAN would spread it out, and moves with the conduction-band bottom from r²SCAN to HSE06. It isn't known whether the defect can turn negative, since no starting structure put a second electron into the first one's distortion.", "At a charge of +1, it has 4 P at 2.56 to 2.59 Å, where Mg had 4 P at 2.53 to 2.63 Å. At a charge of 0 the defect has the localised electron. 70% of its orbital is on one Sc. The Sc's 4 bonds to P, of 2.56 to 2.59 Å, lengthen by between 0.01 and 0.04 Å.", "At a charge of 0 the defect can capture a hole from the valence-band top, which frees 2.05 eV. The atoms then move, by 0.7 amu^½ Å in mass-weighted distance, and give 0.17 eV to phonons, so the emission peaks at 1.89 eV. Of that relaxation, 0.09 eV is the correction for the cell's size, mostly for the ions' polarisation beyond it. The motion and its forces are only those within the cell. They relax too little within the cell for the phonons' energy to be told from noise, but by a classical estimate the band is 0.22 eV wide at half its height at 300 K. As it came, that energy is 43 meV, for a Huang–Rhys factor of 3.9, which is only for information. The two states' parabolas cross 5.4 eV up, which is the classical barrier to capture without light. Any error in HSE06's gap passes into these energies. With so little relaxation the barrier can't be told from noise either. In our tests in GaN, this method's emission peaks were 0.15 to 0.9 eV too low.", "With the Fermi level less than 0.95 eV above the valence-band top its energy is below zero, so it would form until it had pushed the Fermi level back."], "on_the_method": {"known_error": "Twenty donors' levels were 0.15 eV from measured ones on average, but the seven deeper than 0.1 eV were 0.4 off and the worst 1.4; formation energies were 0.5 eV off for Schottky and Frenkel pairs, nearly all in halides, and a like calculation of neutral oxygen vacancies was 0.8 eV off."}}, "run_times": {"this_property": ["Our DFT code, r²SCAN single point (40 atoms, 3×3×3 k-mesh): 14 s on 4 vCPUs (AMD EPYC).", "Our DFT code, HSE06 single point (40 atoms, 3×3×3 k-mesh): 93 s on 32 vCPUs (AMD EPYC).", "Our DFT code, r²SCAN single point with band energies (40 atoms, 3×3×3 k-mesh, bands at 4 k-points): 8 s on 16 vCPUs (AMD EPYC).", "Our DFT code, r²SCAN DFPT Γ-point phonons, permittivity and Born charges with their ground state (40 atoms, 3×3×3 k-mesh, further k-points of its own for the field's response): 2.4 min on 16 vCPUs (AMD EPYC).", "pydefect, finite-size charge corrections, 30 runs: 2 to 4 s each on 4 vCPUs, summing to 81 s.", "Its runs, timed or not, include those on the perfect crystal, and any on an element, but not those behind its hull of competing phases."]}}